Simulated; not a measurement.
{"title": "SiF₄ leaving (*Si)SiF₃, with a neighbour's F, on Si₀.₅Ge₀.₅(100)-(2×1), with one F on each dimer atom (after 2 F₂), at site 2", "sort": "elimination of a saturated product", "process": "chemical etching, by neutral molecules or atoms in a vacuum, with no ions, light or solvent", "equation": "(*Si)SiF₃ + *Ge–F → *Si + *Ge + SiF₄(g)", "notation": "A star marks an atom that is bound to the rest of the solid, a dot a dangling bond, and (g) one molecule or atom in the gas.", "surface": "Si₀.₅Ge₀.₅(100)-(2×1), with one F on each dimer atom. It was made from the H-ended face, with F in place of each H. The surface had already been through (*Ge)(*GeF)(*Si)SiF + F₂(g) → (*Ge)(*Si)SiF₂ + *GeF₂. Then came (*Ge)(*Si)SiF₂ + F₂(g) → (*Si)SiF₃ + *GeF. Each earlier step gave the lowest such product that a search found, whatever its barrier.", "series": [{"series": "A surface atom takes a neighbour's end group (the atom's end groups: F₃; the atom's bonds to the solid: 1; the earlier steps: 2 × F₂; the group that moves: F)", "what_changes": "the surface and its site", "here": "Si₀.₅Ge₀.₅(100)-(2×1), with one F on each dimer atom; site 2; (*Si)SiF₃"}, {"series": "A surface atom takes a neighbour's end group (the surface: Si₀.₅Ge₀.₅(100)-(2×1), with one X on each dimer atom; the site: atom 49, (*Si)SiX₃; the atom's end groups: X₃; the atom's bonds to the solid: 1; the earlier steps: 2 × X₂; the group that moves: X)", "what_changes": "the halogen X", "here": "F"}], "method": {"slab": "The slab was cut from the bulk crystal, with 7 atomic layers and an H-capped back. The lowest 2 layers and their H are held. For this record DFT relaxed all but the 32 held atoms of the slab's 84 (Ge₂₈Si₂₈H₁₆F₁₂), in a periodic cell of 11.07 by 11.07 Å at 90° (1.22 nm²) that is 25 Å high.", "dft": "Plane-wave PAW DFT, with a cutoff of 570 eV (around which the plane waves fade out), a 2×2 mesh of k-points shifted from Γ by 0.5 and 0.5 of a step, Gaussian smearing of 0.01 eV and a dipole correction. Each gas is one molecule in a box, at the same cutoff. Structures were converged on r²SCAN+rVV10's own forces, to 0.03 eV/Å unless a doubt says otherwise, by our optimiser, in which a learned potential only chooses the next point. Each energy is then a single point with a search for lower electronic states, magnetic ones included. The values in HSE06-D3(BJ), rev-vdW-DF2 and RPBE are such single points on r²SCAN+rVV10's structures, and not those methods' own minima or saddles. RPBE has no dispersion term, so can put a state that dispersion binds, as it does a large adsorbed molecule, far too high.", "search": "Paths were searched with the potential PET-MAD (PET-MAD-S 1.6, learned from r²SCAN without spin), with D3(BJ) added. From 2 choices of reacting atoms it relaxed 96 poses with the bonds half made, tried to climb from 2 of them to saddles, and drove the bonds from 10 other starts, and found 12 paths, repeats included. 5 of the lowest paths were then tried in DFT. The record gives the lowest, preferring those without side reactions. Each saddle has a negative curvature in DFT, and was followed down on both sides. A lower path, or another reaction altogether, may exist. Beside those counts, a second search from 22 new starts, with another learned potential, offered DFT two further paths. The lowest product was also sought by a second search, from new starts.", "clusters": "A value “on a cluster” is the slab's in HSE06-D3(BJ), plus the named method's less HSE06-D3(BJ)'s on H18F4Ge7Si5, which is cut from each structure around the reacting atoms, with H on its 18 cut bonds. A gas is its own cluster. Those runs are the DFT code's, all-electron and scalar-relativistic, with the functionals in x2c-TZVPPall with added diffuse functions, and with no counterpoise correction. Whatever the cluster leaves out, such as most of a molecule's binding by dispersion, stays the hybrid's. As a test of the cut, the change from r²SCAN+rVV10 to HSE06-D3(BJ) in the barrier differs by 0.00 eV between cluster and slab, or 0% of that value. The lowest product has a cluster of its own, around its reacting atoms and any other changed bonds, which is cut from the surface before the step too. No test of that cut is given.", "zero_point_terms": "They are harmonic, from the vibrations of 13 atoms at and around the reacting bonds, with all the others held."}, "known_errors": ["Against seven measured activation energies of eliminations from silanes, halodisilanes and germanes in the gas, r²SCAN+rVV10 with zero-point terms was off by 0.18 eV on average (8%), and missed our mark on the changes between like reactions (0.28 eV off, or about 100% of their mean size). On those molecules ωB97M-V (7%) and CCSD(T) (5%) met our marks. Taking SiF₂, SiCl₂, GeCl₂ or GeBr₂ out of a whole dimer on a perfect (100) terrace needed about twice the energy that their measured desorption temperatures imply (2.1 eV or 93% more, for an assumed prefactor of 10¹⁴ per second), which missed our mark, so a real face probably loses them by another route.", "In a random 44 steps with a whole barrier, a harder search from another seed moved that by a mean 0.04 eV (3%), and lowered no highest saddle by over 0.05 eV, but in two it found only a barrier 0.3 or 0.5 eV (5 or 48%) higher. Of eight with a partial or stray path, it lowered one by 1.05 eV (75% of those barriers' mean). Of 11 with no barrier, it gave a saddle in one. ", "Energies are electronic ones, extrapolated to no smearing, with no zero-point, thermal or entropy terms and no spin–orbit coupling. They hold for this slab and coverage, and the slab's size wasn't varied for this case.", "A surface that earlier steps prepared may not be in its lowest form. ", "The earlier steps leave the group in a pit, where its neighbours' new atoms can press on it, and its leaving relieves that strain. "], "doubts": ["The alloy is one random arrangement, with each layer half Ge and every dimer Si–Ge, whereas Ge gathers at a real face."], "reacting_bonds": {"mechanism_searched": "The reacting Si atom takes F from a nearby atom, and leaves. The two atoms that lose a bond are free to join.", "site_and_mechanism": "from a nearby atom", "bonds_to_form": ["Si49–F84"], "bonds_to_break": ["Ge41–F84", "Si49–Si42"], "pairs_that_the_search_drew_together": ["Ge41–Si42"]}, "outcome": "One saddle was found on the path.", "values": [{"quantity": "barrier", "definition": "The energy of the saddle less that of the surface before the step.", "eV": {"r²SCAN+rVV10": 0.78, "HSE06-D3(BJ)": 0.76, "rev-vdW-DF2": 0.65, "RPBE": 0.57, "ωB97M-V on a cluster": 0.78}, "agreement": "The slab's 3 methods with dispersion span 0.13 eV, or 17% of r²SCAN+rVV10's value.", "zero_point_term_to_add_eV": {"r²SCAN+rVV10": -0.02}}, {"quantity": "reverse barrier", "definition": "The energy of the saddle less that of intermediate 2. Each method takes its own largest such value, among the sound states that it calculated, so in RPBE it's from the path's end to the saddle.", "eV": {"r²SCAN+rVV10": 1.1, "HSE06-D3(BJ)": 1.14, "rev-vdW-DF2": 1.24, "RPBE": 1.59, "ωB97M-V on a cluster": 0.9}, "agreement": "The slab's 3 methods with dispersion span 0.14 eV, or 13% of r²SCAN+rVV10's value.", "zero_point_term_to_add_eV": {"r²SCAN+rVV10": -0.01}}, {"quantity": "reaction energy", "definition": "The energy of the products apart less that of the surface before the step. It's negative where the step releases energy. The surface after is the lowest of 2 relaxed forms.", "eV": {"r²SCAN+rVV10": 0.19, "HSE06-D3(BJ)": 0.08, "RPBE": -1.2, "ωB97M-V on a cluster": 0.33}, "zero_point_term_to_add_eV": {"r²SCAN+rVV10": -0.02}}, {"quantity": "reaction energy to the lowest product found", "definition": "The energy with the F taken from Ge50 in place of Ge41, to the lowest product of a separate search over sites and conformers, which a learned potential proposed and DFT relaxed. No path to that product was calculated. This case's series take this value. Its route or site: from a nearby atom. In it Si42 is bonded to Si37, Ge50 and Si34; Ge50 is bonded to Si42, Si47 and Si53. r²SCAN+rVV10 chose that product, and in RPBE the record's other one is lower.", "eV": {"r²SCAN+rVV10": 0.12, "HSE06-D3(BJ)": 0.01, "rev-vdW-DF2": -0.24, "RPBE": -1.13, "ωB97M-V on a cluster": -0.01}, "agreement": "The slab's 3 methods with dispersion disagree on the sign, and span 0.36 eV, or 300% of r²SCAN+rVV10's value. RPBE, without dispersion, has the opposite sign to r²SCAN+rVV10."}, {"quantity": "reaction energy before anything leaves", "definition": "The energy of the path's end less that of the surface before the step. In r²SCAN+rVV10 the path's end lies 0.10 eV above the lowest adsorbed product found.", "eV": {"HSE06-D3(BJ)": -0.28, "rev-vdW-DF2": -0.5, "RPBE": -1.03, "ωB97M-V on a cluster": -0.03}, "zero_point_term_to_add_eV": {"r²SCAN+rVV10": -0.01}}, {"quantity": "desorption energy of what leaves", "definition": "The energy of the products apart less that of the path's end. It includes the surface's relaxation afterwards, and no barrier to it was searched for. In r²SCAN+rVV10 the path's end lies 0.10 eV above the lowest adsorbed product found.", "eV": {"HSE06-D3(BJ)": 0.36, "rev-vdW-DF2": 0.29, "RPBE": -0.17, "ωB97M-V on a cluster": 0.36}, "zero_point_term_to_add_eV": {"r²SCAN+rVV10": -0.02}}, {"quantity": "reaction energy to the lowest adsorbed product found", "definition": "The energy of a lower form of the path's end less that of the surface before the step. It's the same as intermediate 2. The atoms that are to leave lie up to 3.3 Å from their places at the path's end, and the others up to 0.1 Å. No bond's length differs by over 15%. r²SCAN+rVV10 chose this adsorbed product, and in RPBE the path's end lies below it.", "eV": {"r²SCAN+rVV10": -0.32, "HSE06-D3(BJ)": -0.37, "rev-vdW-DF2": -0.59, "RPBE": -0.94}, "agreement": "The slab's 3 methods with dispersion agree on the sign, and span 0.27 eV, or 84% of r²SCAN+rVV10's value. RPBE, without dispersion, has the same sign as r²SCAN+rVV10.", "zero_point_term_to_add_eV": {"r²SCAN+rVV10": -0.01}}, {"quantity": "desorption energy from the lowest adsorbed product found", "definition": "The energy of the products apart less that of this adsorbed product. It includes the surface's relaxation afterwards, and no barrier to it was searched for. It ends at the path's own surface after the step. r²SCAN+rVV10 chose this adsorbed product, and in RPBE the path's end lies below it.", "eV": {"r²SCAN+rVV10": 0.52, "HSE06-D3(BJ)": 0.45, "rev-vdW-DF2": 0.37, "RPBE": -0.26}, "agreement": "The slab's 3 methods with dispersion agree on the sign, and span 0.15 eV, or 29% of r²SCAN+rVV10's value. RPBE, without dispersion, has the opposite sign to r²SCAN+rVV10.", "zero_point_term_to_add_eV": {"r²SCAN+rVV10": -0.02}}], "rate_constants": {"about": "log₁₀ of rates in s⁻¹ over one saddle at one site, by harmonic transition-state theory. Each takes its method's energies, and r²SCAN+rVV10's quantum vibrations of the atoms that the zero-point terms cover, with those under 50 cm⁻¹ raised to that. The spread is that of the methods with dispersion. It isn't the whole error, since tunnelling, other paths, anharmonic motion and the other atoms' entropy are left out. None is given where a barrier is too low for the theory, or from a molecule that the method binds by under 3kT. They haven't been checked against measurements, and aren't rates of growth or etching.", "tables": [{"of": "From the surface before the step over the saddle.", "rates": [{"celsius": 25, "log10_per_second": {"r²SCAN+rVV10": -0.1, "HSE06-D3(BJ)": 0.2, "rev-vdW-DF2": 2.1, "RPBE": 3.5, "ωB97M-V on a cluster": -0.1}, "spread_in_decades": 2.2}, {"celsius": 250, "log10_per_second": {"r²SCAN+rVV10": 5.6, "HSE06-D3(BJ)": 5.7, "rev-vdW-DF2": 6.9, "RPBE": 7.6, "ωB97M-V on a cluster": 5.6}, "spread_in_decades": 1.3}, {"celsius": 600, "log10_per_second": {"r²SCAN+rVV10": 8.6, "HSE06-D3(BJ)": 8.7, "rev-vdW-DF2": 9.4, "RPBE": 9.8, "ωB97M-V on a cluster": 8.6}, "spread_in_decades": 0.8}]}, {"of": "Backwards from intermediate 2 over the saddle.", "rates": [{"celsius": 25, "log10_per_second": {"r²SCAN+rVV10": -6.8, "HSE06-D3(BJ)": -7.4, "rev-vdW-DF2": -9.1, "RPBE": null, "ωB97M-V on a cluster": -3.4}, "spread_in_decades": 5.7}, {"celsius": 250, "log10_per_second": {"r²SCAN+rVV10": 1.1, "HSE06-D3(BJ)": 0.7, "rev-vdW-DF2": -0.2, "RPBE": null, "ωB97M-V on a cluster": 3.0}, "spread_in_decades": 3.2}, {"celsius": 600, "log10_per_second": {"r²SCAN+rVV10": 5.3, "HSE06-D3(BJ)": 5.1, "rev-vdW-DF2": 4.5, "RPBE": null, "ωB97M-V on a cluster": 6.4}, "spread_in_decades": 1.9}]}]}, "notes": ["Where two minima follow each other on the path, the saddle between them wasn't located. They can differ in conformation or in bonding.", "HSE06-D3(BJ)'s values, and those on a cluster that build on them, are less sure, since the program warned of the saddle (dispersion reference change)."], "states": {"about": "All of these are r²SCAN+rVV10's, unless a key names another method. An atom's number is its place in the cell, and a bonded neighbour is any atom within about 1.3 times the sum of the covalent radii, which at a saddle can be a mere contact. Energies count from the surface before the step, with any arriving gas far away. An imaginary wavenumber is from DFT's curvature along a direction that the optimiser's model gave, so its size is a lower limit. Bader's charges are left out where their basins were doubtful, and on a slab with covalent bonds between like atoms, where their signs can mislead. Löwdin's are on another scale, and are too positive by the electrons that their orbitals miss, as their mean shows. A slab's gap and edges are those of the whole thin slab at its k-points, surface states and underside included, so they aren't the material's own. Those points omit Γ, so they can overstate even the slab's gap, and serve only to compare states. Where a molecule has no bound empty level, its LUMO is a state of its box. The dipole is the whole cell's, and is positive where its positive end is on top.", "in_order": [{"state": "the surface before the step", "is": "a minimum", "energy_eV": 0.0, "lengths_Å": {"Si49–F84": 2.41, "Ge41–F84": 1.82, "Si49–Si42": 2.34, "Ge41–Si42": 4.17}, "bonded_neighbours_Å": {"Ge41": "F84 1.82, Ge36 2.40, Ge56 2.42, Ge33 2.45", "Si42": "Si49 2.34, Si34 2.36, Si37 2.38, Ge50 2.40", "Si49": "F83 1.56, F81 1.59, F73 1.60, Si42 2.34", "F84": "Ge41 1.82"}, "loewdin_charges_e": {"Ge41": 0.49, "Si42": -0.07, "Si49": 1.72, "F84": -0.47, "mean of all atoms": 0.04}, "gap_eV": {"r²SCAN+rVV10": 1.65, "HSE06-D3(BJ)": 2.07}, "band_edges_from_the_vacuum_eV": {"r²SCAN+rVV10": {"highest_filled": -7.17, "lowest_empty": -5.52}, "HSE06-D3(BJ)": {"highest_filled": -7.53, "lowest_empty": -5.46}}, "dipole_e_Å": -1.48}, {"state": "the path's start", "is": "a minimum", "energy_eV": 0.0, "lengths_Å": {"Si49–F84": 2.41, "Ge41–F84": 1.82, "Si49–Si42": 2.34, "Ge41–Si42": 4.18}}, {"state": "intermediate 1", "is": "a minimum", "energy_eV": 0.0, "lengths_Å": {"Si49–F84": 2.41, "Ge41–F84": 1.82, "Si49–Si42": 2.34, "Ge41–Si42": 4.18}}, {"state": "the saddle", "is": "a saddle", "energy_eV": 0.78, "lengths_Å": {"Si49–F84": 1.67, "Ge41–F84": 2.15, "Si49–Si42": 2.73, "Ge41–Si42": 4.13}, "angles_deg": {"Ge41–F84–Si49": 132, "Si42–Si49–F84": 82}, "imaginary_wavenumber_per_cm": 71, "bonded_neighbours_Å": {"Ge41": "F84 2.15, Ge36 2.40, Ge56 2.43, Ge33 2.44", "Si42": "Si37 2.36, Si34 2.37, Si49 2.73, Ge50 2.40", "Si49": "F83 1.57, F73 1.58, F81 1.59, F84 1.67, Si42 2.73", "F84": "Si49 1.67, Ge41 2.15"}, "loewdin_charges_e": {"Ge41": 0.32, "Si42": -0.18, "Si49": 1.94, "F84": -0.43, "mean of all atoms": 0.04}, "gap_eV": {"r²SCAN+rVV10": 1.39, "HSE06-D3(BJ)": 1.82}, "dipole_e_Å": -1.5}, {"state": "intermediate 2", "is": "a minimum", "energy_eV": -0.32, "lengths_Å": {"Si49–F84": 1.56, "Ge41–F84": 4.04, "Si49–Si42": 3.93, "Ge41–Si42": 3.07}, "bonded_neighbours_Å": {"Ge41": "Ge36 2.45, Ge33 2.47, Ge56 2.58", "Si42": "Si37 2.36, Si34 2.38, Ge50 2.51", "Si49": "F73 1.55, F84 1.56, F81 1.57, F83 1.57", "F84": "Si49 1.56"}, "loewdin_charges_e": {"Ge41": 0.01, "Si42": 0.05, "Si49": 2.14, "F84": -0.46, "mean of all atoms": 0.04}, "gap_eV": {"r²SCAN+rVV10": 0.64, "HSE06-D3(BJ)": 1.0}, "dipole_e_Å": -1.27}, {"state": "the path's end", "is": "a minimum", "lengths_Å": {"Si49–F84": 1.56, "Ge41–F84": 3.56, "Si49–Si42": 5.18, "Ge41–Si42": 3.07}, "bonded_neighbours_Å": {"Ge41": "Ge36 2.45, Ge33 2.47, Ge56 2.58", "Si42": "Si37 2.37, Si34 2.39, Ge50 2.51", "Si49": "F73 1.55, F83 1.56, F84 1.56, F81 1.57", "F84": "Si49 1.56"}, "loewdin_charges_e": {"Ge41": 0.02, "Si42": 0.05, "Si49": 2.15, "F84": -0.47, "mean of all atoms": 0.04}, "gap_eV": {"r²SCAN+rVV10": 0.63, "HSE06-D3(BJ)": 0.99}, "dipole_e_Å": -1.29}, {"state": "the surface after the step", "is": "a minimum", "lengths_Å": {"Ge41–Si42": 3.07}, "bonded_neighbours_Å": {"Ge41": "Ge36 2.45, Ge33 2.47, Ge56 2.59", "Si42": "Si37 2.37, Si34 2.39, Ge50 2.51"}, "loewdin_charges_e": {"Ge41": 0.01, "Si42": 0.06, "mean of all atoms": 0.04}, "gap_eV": {"r²SCAN+rVV10": 0.62, "HSE06-D3(BJ)": 0.98}, "band_edges_from_the_vacuum_eV": {"r²SCAN+rVV10": {"highest_filled": -7.03, "lowest_empty": -6.4}, "HSE06-D3(BJ)": {"highest_filled": -7.35, "lowest_empty": -6.37}}, "dipole_e_Å": -1.37}, {"state": "the leaving gas", "is": "a molecule of SiF₄", "lengths_Å": {"Si49–F84": 1.56}, "bonded_neighbours_Å": {"Si49": "F83 1.56, F84 1.56, F81 1.56, F73 1.56", "F84": "Si49 1.56"}, "loewdin_charges_e": {"Si49": 2.19, "F84": -0.47, "mean of all atoms": 0.06}, "homo_lumo_gap_eV": {"r²SCAN+rVV10": 10.51, "HSE06-D3(BJ)": 11.53}}]}, "structures": {"about": "Positions in Å of the reacting groups and the atoms that hold them, with the vacuum along +z. The minima and saddles are r²SCAN+rVV10's. The slab is periodic in its plane, so two bonded atoms may be printed a cell apart.", "the path's start": "Ge33 2.75 5.53 12.60; Si34 5.58 8.38 12.58; Ge36 5.54 2.69 12.32; Si37 8.18 5.51 12.48; Ge41 4.14 3.93 13.84; Si42 6.97 7.00 13.89; Si49 5.62 6.71 15.78; Ge50 8.88 7.86 15.07; Ge56 3.24 2.11 15.16; F73 4.08 6.40 15.52; F81 5.56 8.24 16.23; F83 6.16 5.88 16.99; F84 5.57 4.52 14.78", "the saddle": "Ge33 2.69 5.58 12.57; Si34 5.60 8.29 12.64; Ge36 5.58 2.74 12.35; Si37 8.20 5.58 12.47; Ge41 3.96 3.85 13.73; Si42 6.85 6.79 13.98; Si49 5.53 5.80 16.16; Ge50 8.73 7.82 15.05; Ge56 3.18 2.04 15.15; F73 4.70 5.15 17.33; F81 4.51 6.96 15.75; F83 6.88 6.12 16.91; F84 5.41 4.45 15.19", "the path's end": "Ge33 2.76 5.51 12.60; Si34 5.51 8.28 12.63; Ge36 5.57 2.84 12.39; Si37 8.20 5.50 12.39; Ge41 4.52 4.42 13.94; Si42 6.69 6.60 13.85; Si49 3.62 5.31 17.82; Ge50 8.62 7.63 15.08; Ge56 3.41 2.39 15.07; F73 2.68 4.59 18.83; F81 2.86 5.60 16.48; F83 4.11 6.65 18.43; F84 4.88 4.44 17.48"}, "run_times": ["r²SCAN+rVV10 relaxation, with the learned potential PET-MAD choosing the steps, 14 runs (79 to 84 atoms): 42 to 329 s each on 16 vCPUs (AMD EPYC, Intel Xeon, Intel Xeon 6975P-C).", "r²SCAN+rVV10 single point, with a search for lower electronic states, 20 runs (79 to 84 atoms): 64 to 374 s each on 16 vCPUs (AMD EPYC, Intel Xeon, Intel Xeon 6975P-C).", "search for the lowest product with the learned potential PET-MAD and D3(BJ), 3 runs (82 to 84 atoms): 104 to 338 s each on 16 vCPUs (AMD EPYC, Intel Xeon).", "r²SCAN+rVV10 relaxation of a molecule in the DFT code, with the learned potential PET-MAD choosing the steps, 3 runs (2 to 5 atoms): 16 to 27 s each on 8 vCPUs (AMD EPYC).", "r²SCAN+rVV10 single point of a molecule in the DFT code, with a search for lower electronic states, 3 runs (2 to 5 atoms): 18 to 34 s each on 8 vCPUs (AMD EPYC).", "relaxations with the learned potential PET-MAD and D3(BJ) (84 atoms): 190 s on 8 vCPUs (AMD EPYC).", "search for the step's paths with the learned potential PET-MAD and D3(BJ) (84 atoms): 1,899 s on 16 vCPUs (AMD EPYC).", "starts for a second search with the learned potential PET-MAD and D3(BJ) (84 atoms): 246 s on 8 vCPUs (AMD EPYC).", "searches for saddles and their ends with a learned potential, and not DFT (84 atoms): 56 s on one shared H100.", "single points on a second search's paths with the learned potential PET-MAD and D3(BJ) (84 atoms): 42 s on 4 vCPUs (AMD EPYC).", "r²SCAN+rVV10 search for saddles and their ends in the DFT code, with the learned potential PET-MAD choosing the steps (84 atoms): 5,834 s on 16 vCPUs (AMD EPYC).", "first guesses at the step's saddles with the learned potential PET-MAD and D3(BJ) (84 atoms): 202 s on 16 vCPUs (AMD EPYC).", "relaxations with a learned potential, and not DFT (79 atoms): 2 s on one shared H100.", "checks of the proposed structures with the learned potential PET-MAD and D3(BJ) (84 atoms): 32 s on 8 vCPUs (AMD EPYC).", "rev-vdW-DF2 single point, with a search for lower electronic states, 3 runs (79 to 84 atoms): 55 to 217 s each on 16 vCPUs (AMD EPYC, AMD EPYC 9755).", "RPBE single point, with a search for lower electronic states, 3 runs (79 to 84 atoms): 59 to 203 s each on 16 vCPUs (AMD EPYC, Intel Xeon, Intel Xeon 6975P-C).", "HSE06-D3(BJ) single point, with a search for lower electronic states (79 atoms): 778 s on 16 vCPUs (Intel Xeon 6975P-C).", "rev-vdW-DF2 single point of a molecule in the DFT code, with a search for lower electronic states (5 atoms): 17 s on 8 vCPUs (AMD EPYC).", "RPBE single point of a molecule in the DFT code, with a search for lower electronic states (5 atoms): 10 s on 8 vCPUs (AMD EPYC).", "HSE06-D3(BJ) single point of a molecule in the DFT code, with a search for lower electronic states (5 atoms): 16 s on 8 vCPUs (AMD EPYC).", "HSE06-D3(BJ) single point, with a search for lower electronic states (84 atoms): 20 s on one H200.", "rev-vdW-DF2 single points on 4 structures in the DFT code, with a search for lower electronic states (84 atoms): 276 s on 16 vCPUs (AMD EPYC).", "RPBE single points on 4 structures in the DFT code, with a search for lower electronic states (84 atoms): 416 s on 16 vCPUs (AMD EPYC).", "HSE06-D3(BJ) single points on 4 structures in the DFT code, with a search for lower electronic states (84 atoms): 72 s on one H200.", "r²SCAN+rVV10 force constants by finite differences in the DFT code, 6 runs (79 to 84 atoms): 393 to 1,722 s each on 16 vCPUs (AMD EPYC, Intel Xeon, Intel Xeon 6975P-C).", "r²SCAN+rVV10 force constants by finite differences in the DFT code (5 atoms): 86 s on 8 vCPUs (AMD EPYC).", "HSE06-D3(BJ) single point, with a search for lower electronic states (84 atoms): 22 s on one H100.", "single points of a molecule or a capped cluster in HSE06-D3(BJ), ωB97M-V, r²SCAN+rVV10, in a triple-zeta basis, in the DFT code, 4 runs (34 atoms): 37 to 85 s each on 16 vCPUs (AMD EPYC, Intel Xeon).", "single points of a molecule or a capped cluster in HSE06-D3(BJ), ωB97M-V, r²SCAN+rVV10, in a triple-zeta basis, in the DFT code, 4 runs (5 to 29 atoms): 4 to 123 s each on 8 vCPUs (AMD EPYC, AMD EPYC 9755, Intel Xeon)."]}